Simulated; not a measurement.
{"formula": "UFe4P12", "space_group": "Im-3", "property": "dielectric response", "method": {"name": "r²SCAN finite displacements for the vibrations and the Born charges, by forces and Berry phases, and PBEsol+U (U = 3.5 eV on Fe and 4 eV on uranium) perturbation theory for the electronic permittivity, at 0 K, in its magnetic order and averaged over that order's domains", "program": "dft", "known_error": "In our tests on magnetic insulators, nearly all with a U, PBEsol's electronic permittivity on its own structures was typically 17% above the measured one (17 crystals, whose mean errors ran from 5 to 40%), and in CrN, where it stood in as it does here, both permittivities were about 35% above those of one measured film."}, "notes": ["The indices and the reflectance, at normal incidence, hold well below the gap and above the vibrations, and the polarisability is by Clausius and Mossotti's relation.", "Tensors have x along a and y in the plane of a and b, and a Born tensor is that of the atom at its site's listed position, with a row for each direction of the field.", "The listed frequencies are harmonic, at Γ and transverse, with each degenerate set given once. Stability away from Γ wasn't calculated.", "The values leave out spin–orbit coupling.", "The remaining notes are on the crystal's structure and ground state.", "A partly filled 5f shell has several states in r²SCAN, and a calculation can end in one that is up to 0.1 eV per atom above the lowest, with another gap and another ranking of the magnetic orders.", "The ground state's moments on uranium are the spins alone, without the orbital moments that spin–orbit coupling brings. The real moments on uranium, and their order, may be quite different, or they may vanish.", "r²SCAN can choose the wrong magnetic order, or give one to a crystal that really has none."], "caution": "Some of these results are doubtful; see the notes after them.", "structure": {"cell": {"a": 7.746}, "sites": [["U", "2a", 0, 0, 0], ["Fe", "8c", 0.25, 0.25, 0.25], ["P", "24g", 0, 0.1511, 0.35]], "relaxed_in": "r²SCAN", "starting_structure": "a calculated one from the Materials Project"}, "values": {"static_permittivity": 34.3, "electronic_permittivity": 21.2, "ionic_permittivity": 13.2, "refractive_index": 4.6, "principal_refractive_indices": [4.6, 4.6, 4.6], "birefringence": 0.0, "reflectance_below_the_gap": 0.413, "electronic_polarisability_Å3_per_formula_unit": 48.3, "static_permittivity_tensor": [[34.3, 0, 0], [0, 34.3, 0], [0, 0, 34.3]], "electronic_permittivity_tensor": [[21.2, 0, 0], [0, 21.2, 0], [0, 0, 21.2]], "born_charges_e": [{"site": "U", "mean": 5.16}, {"site": "Fe", "mean": -7.42, "tensor": [[-7.42, -0.21, -0.41], [-0.41, -7.42, -0.21], [-0.21, -0.41, -7.42]]}, {"site": "P", "mean": 2.04, "tensor": [[2.36, 0, 0], [0, 2.08, -0.55], [0, -0.13, 1.7]]}], "infrared_active_frequencies_cm-1": [95, 226, 272, 313, 342, 397, 407, 414], "permittivity_that_each_adds": [4.29, 0.0, 0.93, 1.5, 1.5, 4.31, 0.12, 0.54], "other_optical_frequencies_cm-1": [243, 274, 280, 300, 340, 357, 365, 389, 404, 407, 408, 410], "highest_polar_longitudinal_frequency_cm-1": 454}, "measured": ["The measured electronic permittivity is 17, at room temperature, by infrared reflectance, on a single crystal (Dordevic et al., arXiv:cond-mat/9906056, 1999).", "Measured: electronic permittivity 17 (filled skutterudite, cubic, single crystal, infrared reflectance with Kramers-Kronig analysis)."], "ground_state": {"method": "r²SCAN", "program": "dft", "energy_above_hull_meV_per_atom": 0, "magnetic_order": "ferromagnetic", "kind_of_order_is_decided_in_this_method": false}, "notes_on_the_results": {"notes": ["Perturbation theory here doesn't take r²SCAN with spin, so the electronic permittivity is PBEsol+U's, on the same structure. HSE06 gave no electronic permittivity. The response to a field didn't converge with the k-points of our usual mesh, and no finer one was run. So PBEsol stood in for HSE06, with a U of 3.5 eV on Fe and 4 eV on uranium. In our tests PBEsol+U's value was 8 to 34% above HSE06's in seven magnets, and 81% in one with a narrow gap, so it doesn't compare well with another crystal's in HSE06.", "Of the 13.2 that the ions add to the mean permittivity, 4.31 comes from the vibration at 397 cm⁻¹ (kinetic energy 60% P and 40% Fe), 4.29 from that at 95 cm⁻¹ (70% U, 18% P and 12% Fe) and 1.50 from that at 313 cm⁻¹ (64% Fe and 36% P). The polar vibrations' mean frequency, weighted by what each adds and taken over inverse squares, is 155 cm⁻¹.", "The lowest optical vibration's kinetic energy is 70% U, 18% P and 12% Fe, and the highest one's 73% P and 27% Fe.", "With so narrow a gap the electronic permittivity can be far off.", "Whether it has a gap depends on its magnetic state, since it is a metal in at least one other that was tried.", "The structure's symmetry forbids piezoelectricity.", "For comparison, the crystal was relaxed again and calculated wholly in PBEsol, with a U of 3.5 eV on Fe and 4 eV on uranium. Its volume there is 1.7% smaller. Its gap on the k-mesh is then 0.27 eV. That gives a mean electronic permittivity of 20.91 and a static one of 33.6, with the lowest vibration at 100 cm⁻¹. That relaxation, and any run in PBEsol with phonons or Berry phases, count in this record's times, but not in its values.", "The remaining notes are on the crystal's structure and ground state.", "In r²SCAN, a gap as narrow as this crystal's is often half the real one, or less."]}, "run_times": {"this_property": ["r²SCAN finite-difference Γ-point phonons with their ground state (17 atoms, 180 k-points, spin-polarised): 35 min on 16 vCPUs (Intel Xeon).", "r²SCAN single point with Berry-phase polarisation, 29 runs (17 atoms, 6×6×6 k-mesh, spin-polarised): 91 s to 8.7 min each on 16 vCPUs, summing to 2.7 h.", "HSE06 single point (17 atoms, 32 k-points, spin-polarised): 4.4 min on 16 vCPUs (Intel Xeon).", "HSE06 DFPT permittivity and Born charges with their ground state (17 atoms, 32 k-points, spin-polarised): 27 min on 32 vCPUs (AMD EPYC).", "PBEsol+U single point, 6 runs (spin-polarised): from 28 s (34 atoms, 30 k-points) to 98 s (34 atoms, 128 k-points) on 16 vCPUs, summing to 4.9 min.", "PBEsol+U single point (17 atoms, 192 k-points, spin-polarised): 59 s on 4 vCPUs (AMD EPYC).", "PBEsol+U search for the lowest filling of the orbitals (34 atoms, 9 k-points, spin-polarised, light settings): 3.5 min on 4 vCPUs (AMD EPYC).", "PBEsol+U single point with band energies, 6 runs (17 atoms, spin-polarised): from 14 s (192 k-points, bands at 47 k-points) to 49 s (180 k-points, bands at 173 k-points) on 16 vCPUs, summing to 2.7 min.", "PBEsol+U DFPT permittivity and Born charges with their ground state (17 atoms, 180 k-points, 12×12×12 k-mesh for the field's response in a reduced basis, spin-polarised): 7.9 min on 32 vCPUs (Intel Xeon).", "PBEsol+U relaxation (34 atoms, 48 k-points, spin-polarised, 6 steps): 3.0 min on 16 vCPUs (AMD EPYC).", "PBEsol+U DFPT Γ-point phonons, permittivity and Born charges with their ground state (17 atoms, 192 k-points, 896-point k-mesh for the field's response in a reduced basis, spin-polarised): 8.1 min on 32 vCPUs (AMD EPYC).", "Together these used 79 vCPU-hours."]}}